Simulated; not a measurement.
{"material": "amorphous DyTaO₄ on 4H-SiC", "family": "amorphous insulators on GaN and silicon carbide", "design": {"channel": "4H-SiC", "host": "Dy", "guest": "Ta", "share": 0.5, "nitrogen": 0}, "what": "one periodic stack of amorphous DyTaO₄ and 4H-SiC(0001), with two interfaces", "formula": "Dy15Ta15C120H24O72Si120", "method": "Quenched from the melt with the learned potential PET-MAD, and partly relaxed in r²SCAN (our DFT code) with the channel's inner planes held. The barriers use this stack's line-up, HSE06 edges for the channel, and dielectric-dependent PBE0 edges for the vibrating glass. The channel is two mirrored halves, whose backs are capped with hydrogen and face each other across a gap.", "check_against_measurements": {"summary": "Barriers for holes were compared with 18 photoemission values from three groups, mostly of simple oxides on GaN. A change of insulator within one group's values was 0.63 eV off, against 1.03 eV for predicting no change, but among the metal oxides alone it was hardly better than predicting no change. Barriers for electrons failed the same check (1.6 eV off, no better than no change), and oxynitrides, the interface's own dipole and the other properties are unchecked.", "properties": {"barrier for holes": {"bar": "missed, with an error in a change of 0.63 eV, where 0.5 was allowed and predicting no change gives 1.03", "least_change_taken_as_resolved": "0.65 eV"}}, "failed": {"barrier for electrons": "an error in a change of 1.63 eV, against a bar of 0.50 and 1.60 for predicting no change"}}, "known_limit": "Against 12 measured cases on GaN and SiC, ten of this method's conduction edges were within about 0.8 eV, as often high as low. MgO's was about 3 eV too low, and that of an oxide of Al and Ti 1.5 eV too high. So a change in the barrier for electrons between insulators was no better than predicting none. Where our DFT code holds a lanthanide's 4f shell in the core, it uses pslibrary's PAW files with an added f projector. That projector was set by agreement with VASP, so a repeat in VASP isn't wholly independent.", "caveats": ["The learned potential treated Dy as Y. DFT has Dy with its 4f shell in the core, so the edges leave out any 4f levels.", "By our own rule, a cell is partly crystallised if its cations' strongest Bragg peak is over half a perfect crystal's. Glassy ones have 0.15 to 0.4 of it, and some lie between.", "The hybrid's gaps of these glasses can miss those of real films by about 2 eV either way. Silica's is 9.9 eV against a measured 8.9 (Afanas'ev and Stesmans, 2000), and MgO's barriers on GaN are 2.3 eV for holes and 0.1 for electrons, against a measured 1.2 and 2.8 (Supardan and colleagues, 2019)."], "quench_ps": 14.1, "partly_crystallised": false, "strongest_bragg_peak_of_the_cations": 0.276, "barriers_ev": {"electrons": 0.794, "holes": 1.905}, "r2scan_gap_at_one_k_point_ev": 2.615, "largest_force_left_ev_angstrom": 0.066, "structure_from_learned_potential": {"lattice_angstrom": [[9.228, 5.328, 0.0], [-9.228, 5.328, 0.0], [0.0, 0.0, 43.916]], "sites_fractional": [["Si", 0.0025, 0.5048, 0.6241], ["Si", 0.1651, 0.8331, 0.6233], ["Si", 0.0, 0.0026, 0.6232], ["Si", 0.1654, 0.3352, 0.6227], ["Si", 0.3309, 0.6702, 0.6244], ["Si", 0.335, 0.1738, 0.6233], ["Si", 0.4984, 0.5015, 0.625], ["Si", 0.664, 0.8354, 0.6251], ["Si", 0.4982, 0.0032, 0.6253], ["Si", 0.6625, 0.3356, 0.6252], ["Si", 0.8325, 0.6709, 0.624], ["Si", 0.8328, 0.1718, 0.6243], ["C", 0.1664, 0.6687, 0.6088], ["C", 0.3319, 0.0031, 0.6102], ["C", 0.1659, 0.1685, 0.6091], ["C", 0.333, 0.5031, 0.6103], ["C", 0.4992, 0.8358, 0.6104], ["C", 0.5005, 0.338, 0.6093], ["C", 0.6646, 0.6691, 0.6104], ["C", 0.8315, 0.0025, 0.6105], ["C", 0.666, 0.1704, 0.6105], ["C", 0.8324, 0.5023, 0.611], ["C", 0.9993, 0.8356, 0.6094], ["C", 0.9989, 0.3363, 0.6095], ["Si", 0.1667, 0.6669, 0.5664], ["Si", 0.3332, 0.0005, 0.567], ["Si", 0.1665, 0.1667, 0.5664], ["Si", 0.3336, 0.5007, 0.5669], ["Si", 0.5, 0.8337, 0.5672], ["Si", 0.5004, 0.3343, 0.5666], ["Si", 0.666, 0.667, 0.567], ["Si", 0.8326, 0.0003, 0.567], ["Si", 0.6665, 0.1674, 0.5672], ["Si", 0.833, 0.5002, 0.5672], ["Si", 0.9999, 0.8336, 0.5665], ["Si", 0.9995, 0.3338, 0.5666], ["C", 0.1667, 0.5, 0.5525], ["C", 0.3333, 0.8333, 0.5525], ["C", 0.1667, 1.0, 0.5525], ["C", 0.3333, 0.3333, 0.5525], ["C", 0.5, 0.6667, 0.5525], ["C", 0.5, 0.1667, 0.5525], ["C", 0.6667, 0.5, 0.5525], ["C", 0.8333, 0.8333, 0.5525], ["C", 0.6667, 1.0, 0.5525], ["C", 0.8333, 0.3333, 0.5525], ["C", 0.0, 0.6667, 0.5525], ["C", 0.0, 0.1667, 0.5525], ["Si", 0.1667, 0.5, 0.5093], ["Si", 0.3333, 0.8333, 0.5093], ["Si", 0.1667, 1.0, 0.5093], ["Si", 0.3333, 0.3333, 0.5093], ["Si", 0.5, 0.6667, 0.5093], ["Si", 0.5, 0.1667, 0.5093], ["Si", 0.6667, 0.5, 0.5093], ["Si", 0.8333, 0.8333, 0.5093], ["Si", 0.6667, 1.0, 0.5093], ["Si", 0.8333, 0.3333, 0.5093], ["Si", 0.0, 0.6667, 0.5093], ["Si", 0.0, 0.1667, 0.5093], ["C", 0.1667, 0.6667, 0.495], ["C", 0.3333, 0.0, 0.495], ["C", 0.1667, 0.1667, 0.495], ["C", 0.3333, 0.5, 0.495], ["C", 0.5, 0.8333, 0.495], ["C", 0.5, 0.3333, 0.495], ["C", 0.6667, 0.6667, 0.495], ["C", 0.8333, 0.0, 0.495], ["C", 0.6667, 0.1667, 0.495], ["C", 0.8333, 0.5, 0.495], ["C", 0.0, 0.8333, 0.495], ["C", 0.0, 0.3333, 0.495], ["Si", 0.1667, 0.6667, 0.452], ["Si", 0.3333, 0.0, 0.452], ["Si", 0.1667, 0.1667, 0.452], ["Si", 0.3333, 0.5, 0.452], ["Si", 0.5, 0.8333, 0.452], ["Si", 0.5, 0.3333, 0.452], ["Si", 0.6667, 0.6667, 0.452], ["Si", 0.8333, 0.0, 0.452], ["Si", 0.6667, 0.1667, 0.452], ["Si", 0.8333, 0.5, 0.452], ["Si", 0.0, 0.8333, 0.452], ["Si", 0.0, 0.3333, 0.452], ["C", 1.0, 0.5, 0.4378], ["C", 0.1667, 0.8333, 0.4378], ["C", 0.0, 0.0, 0.4378], ["C", 0.1667, 0.3333, 0.4378], ["C", 0.3333, 0.6667, 0.4378], ["C", 0.3333, 0.1667, 0.4378], ["C", 0.5, 0.5, 0.4378], ["C", 0.6667, 0.8333, 0.4378], ["C", 0.5, 1.0, 0.4378], ["C", 0.6667, 0.3333, 0.4378], ["C", 0.8333, 0.6667, 0.4378], ["C", 0.8333, 0.1667, 0.4378], ["Si", 1.0, 0.5, 0.3947], ["Si", 0.1667, 0.8333, 0.3947], ["Si", 0.0, 0.0, 0.3947], ["Si", 0.1667, 0.3333, 0.3947], ["Si", 0.3333, 0.6667, 0.3947], ["Si", 0.3333, 0.1667, 0.3947], ["Si", 0.5, 0.5, 0.3947], ["Si", 0.6667, 0.8333, 0.3947], ["Si", 0.5, 1.0, 0.3947], ["Si", 0.6667, 0.3333, 0.3947], ["Si", 0.8333, 0.6667, 0.3947], ["Si", 0.8333, 0.1667, 0.3947], ["C", 0.1667, 0.6667, 0.3803], ["C", 0.3333, 0.0, 0.3803], ["C", 0.1667, 0.1667, 0.3803], ["C", 0.3333, 0.5, 0.3803], ["C", 0.5, 0.8333, 0.3803], ["C", 0.5, 0.3333, 0.3803], ["C", 0.6667, 0.6667, 0.3803], ["C", 0.8333, 0.0, 0.3803], ["C", 0.6667, 0.1667, 0.3803], ["C", 0.8333, 0.5, 0.3803], ["C", 0.0, 0.8333, 0.3803], ["C", 0.0, 0.3333, 0.3803], ["H", 0.1667, 0.6667, 0.356], ["H", 0.3333, 0.0, 0.356], ["H", 0.1667, 0.1667, 0.356], ["H", 0.3333, 0.5, 0.356], ["H", 0.5, 0.8333, 0.356], ["H", 0.5, 0.3333, 0.356], ["H", 0.6667, 0.6667, 0.356], ["H", 0.8333, 0.0, 0.356], ["H", 0.6667, 0.1667, 0.356], ["H", 0.8333, 0.5, 0.356], ["H", 0.0, 0.8333, 0.356], ["H", 0.0, 0.3333, 0.356], ["Si", 0.0034, 0.5025, 0.999], ["Si", 0.1661, 0.8334, 0.9988], ["Si", 0.0006, 0.0014, 0.0001], ["Si", 0.1664, 0.332, 0.0005], ["Si", 0.3394, 0.6677, 0.9998], ["Si", 0.3307, 0.166, 0.0015], ["Si", 0.5018, 0.4976, 0.999], ["Si", 0.6652, 0.8309, 0.9986], ["Si", 0.4983, 0.9966, 0.002], ["Si", 0.6688, 0.3315, 0.0012], ["Si", 0.8353, 0.6674, 0.9998], ["Si", 0.8295, 0.163, 0.9993], ["C", 0.1697, 0.6679, 0.0136], ["C", 0.3314, 0.9994, 0.0142], ["C", 0.1653, 0.166, 0.0151], ["C", 0.3351, 0.498, 0.0136], ["C", 0.5019, 0.8325, 0.0152], ["C", 0.5009, 0.3317, 0.0142], ["C", 0.6666, 0.6644, 0.0134], ["C", 0.8331, 0.9988, 0.0134], ["C", 0.6665, 0.1654, 0.015], ["C", 0.835, 0.5, 0.0137], ["C", 0.0005, 0.8345, 0.014], ["C", 0.9985, 0.3322, 0.013], ["Si", 0.1673, 0.6671, 0.0568], ["Si", 0.3325, 0.9995, 0.0574], ["Si", 0.1661, 0.1663, 0.0578], ["Si", 0.3339, 0.4998, 0.057], ["Si", 0.5004, 0.8329, 0.0576], ["Si", 0.5003, 0.3334, 0.0575], ["Si", 0.6664, 0.6663, 0.0569], ["Si", 0.8331, 0.9997, 0.0569], ["Si", 0.667, 0.1666, 0.0577], ["Si", 0.8338, 0.5003, 0.0572], ["Si", 0.0, 0.8336, 0.0571], ["Si", 0.9996, 0.3332, 0.0568], ["C", 0.1667, 0.5, 0.0715], ["C", 0.3333, 0.8333, 0.0715], ["C", 0.1667, 1.0, 0.0715], ["C", 0.3333, 0.3333, 0.0715], ["C", 0.5, 0.6667, 0.0715], ["C", 0.5, 0.1667, 0.0715], ["C", 0.6667, 0.5, 0.0715], ["C", 0.8333, 0.8333, 0.0715], ["C", 0.6667, 1.0, 0.0715], ["C", 0.8333, 0.3333, 0.0715], ["C", 0.0, 0.6667, 0.0715], ["C", 0.0, 0.1667, 0.0715], ["Si", 0.1667, 0.5, 0.1147], ["Si", 0.3333, 0.8333, 0.1147], ["Si", 0.1667, 1.0, 0.1147], ["Si", 0.3333, 0.3333, 0.1147], ["Si", 0.5, 0.6667, 0.1147], ["Si", 0.5, 0.1667, 0.1147], ["Si", 0.6667, 0.5, 0.1147], ["Si", 0.8333, 0.8333, 0.1147], ["Si", 0.6667, 1.0, 0.1147], ["Si", 0.8333, 0.3333, 0.1147], ["Si", 0.0, 0.6667, 0.1147], ["Si", 0.0, 0.1667, 0.1147], ["C", 0.1667, 0.6667, 0.129], ["C", 0.3333, 0.0, 0.129], ["C", 0.1667, 0.1667, 0.129], ["C", 0.3333, 0.5, 0.129], ["C", 0.5, 0.8333, 0.129], ["C", 0.5, 0.3333, 0.129], ["C", 0.6667, 0.6667, 0.129], ["C", 0.8333, 0.0, 0.129], ["C", 0.6667, 0.1667, 0.129], ["C", 0.8333, 0.5, 0.129], ["C", 0.0, 0.8333, 0.129], ["C", 0.0, 0.3333, 0.129], ["Si", 0.1667, 0.6667, 0.172], ["Si", 0.3333, 0.0, 0.172], ["Si", 0.1667, 0.1667, 0.172], ["Si", 0.3333, 0.5, 0.172], ["Si", 0.5, 0.8333, 0.172], ["Si", 0.5, 0.3333, 0.172], ["Si", 0.6667, 0.6667, 0.172], ["Si", 0.8333, 0.0, 0.172], ["Si", 0.6667, 0.1667, 0.172], ["Si", 0.8333, 0.5, 0.172], ["Si", 0.0, 0.8333, 0.172], ["Si", 0.0, 0.3333, 0.172], ["C", 1.0, 0.5, 0.1862], ["C", 0.1667, 0.8333, 0.1862], ["C", 0.0, 0.0, 0.1862], ["C", 0.1667, 0.3333, 0.1862], ["C", 0.3333, 0.6667, 0.1862], ["C", 0.3333, 0.1667, 0.1862], ["C", 0.5, 0.5, 0.1862], ["C", 0.6667, 0.8333, 0.1862], ["C", 0.5, 1.0, 0.1862], ["C", 0.6667, 0.3333, 0.1862], ["C", 0.8333, 0.6667, 0.1862], ["C", 0.8333, 0.1667, 0.1862], ["Si", 1.0, 0.5, 0.2293], ["Si", 0.1667, 0.8333, 0.2293], ["Si", 0.0, 0.0, 0.2293], ["Si", 0.1667, 0.3333, 0.2293], ["Si", 0.3333, 0.6667, 0.2293], ["Si", 0.3333, 0.1667, 0.2293], ["Si", 0.5, 0.5, 0.2293], ["Si", 0.6667, 0.8333, 0.2293], ["Si", 0.5, 1.0, 0.2293], ["Si", 0.6667, 0.3333, 0.2293], ["Si", 0.8333, 0.6667, 0.2293], ["Si", 0.8333, 0.1667, 0.2293], ["C", 0.1667, 0.6667, 0.2437], ["C", 0.3333, 0.0, 0.2437], ["C", 0.1667, 0.1667, 0.2437], ["C", 0.3333, 0.5, 0.2437], ["C", 0.5, 0.8333, 0.2437], ["C", 0.5, 0.3333, 0.2437], ["C", 0.6667, 0.6667, 0.2437], ["C", 0.8333, 0.0, 0.2437], ["C", 0.6667, 0.1667, 0.2437], ["C", 0.8333, 0.5, 0.2437], ["C", 0.0, 0.8333, 0.2437], ["C", 0.0, 0.3333, 0.2437], ["H", 0.1667, 0.6667, 0.2681], ["H", 0.3333, 0.0, 0.2681], ["H", 0.1667, 0.1667, 0.2681], ["H", 0.3333, 0.5, 0.2681], ["H", 0.5, 0.8333, 0.2681], ["H", 0.5, 0.3333, 0.2681], ["H", 0.6667, 0.6667, 0.2681], ["H", 0.8333, 0.0, 0.2681], ["H", 0.6667, 0.1667, 0.2681], ["H", 0.8333, 0.5, 0.2681], ["H", 0.0, 0.8333, 0.2681], ["H", 0.0, 0.3333, 0.2681], ["Dy", 0.9717, 0.5068, 0.8206], ["O", 0.0003, 0.0039, 0.661], ["O", 0.96, 0.7031, 0.8152], ["Ta", 0.4504, 0.5303, 0.8264], ["O", 0.6928, 0.7459, 0.7829], ["O", 0.7804, 0.2581, 0.8147], ["Ta", 0.714, 0.2462, 0.7724], ["Ta", 0.016, 0.1963, 0.6891], ["O", 0.3345, 0.5989, 0.9003], ["Dy", 0.4644, 0.6555, 0.6985], ["O", 0.6423, 0.4456, 0.9089], ["O", 0.7247, 0.2087, 0.7295], ["O", 0.5078, 0.48, 0.9609], ["O", 0.7625, 0.2376, 0.9055], ["O", 0.25, 0.5897, 0.7175], ["O", 0.0525, 0.4181, 0.787], ["O", 0.6852, 0.7047, 0.7179], ["O", 0.4062, 0.5108, 0.7846], ["O", 0.8496, 0.0107, 0.7076], ["O", 0.417, 0.1674, 0.7148], ["Ta", 0.9663, 0.8252, 0.9317], ["O", 0.664, 0.44, 0.716], ["O", 0.6511, 0.3381, 0.6626], ["O", 0.3527, 0.6681, 0.9631], ["O", 0.2464, 0.8225, 0.8024], ["Dy", 0.3707, 0.9307, 0.7577], ["Ta", 0.1628, 0.674, 0.6935], ["Ta", 0.6936, 0.9041, 0.8008], ["O", 0.9463, 0.9611, 0.8035], ["Dy", 0.8589, 0.4658, 0.9217], ["O", 0.1539, 0.9524, 0.7676], ["Ta", 0.6433, 0.0845, 0.9337], ["O", 0.5002, 0.9934, 0.9652], ["O", 0.8417, 0.1813, 0.6623], ["Dy", 0.8354, 0.3984, 0.6981], ["O", 0.4328, 0.9528, 0.8588], ["Dy", 0.1988, 0.4134, 0.7528], ["O", 0.1049, 0.2628, 0.9019], ["Dy", 0.2023, 0.6752, 0.9329], ["O", 0.0083, 0.5115, 0.9618], ["O", 0.537, 0.2458, 0.8601], ["Dy", 0.3254, 0.0785, 0.8794], ["O", 0.8325, 0.6887, 0.6613], ["Dy", 0.5708, 0.7107, 0.9199], ["O", 0.3224, 0.6725, 0.6616], ["Ta", 0.3658, 0.803, 0.8308], ["Ta", 0.641, 0.4474, 0.8611], ["O", 0.0149, 0.0116, 0.9615], ["O", 0.8054, 0.1496, 0.962], ["O", 0.2118, 0.6253, 0.8465], ["O", 0.3426, 0.1932, 0.6604], ["Dy", 0.21, 0.0091, 0.6928], ["Ta", 0.1615, 0.1844, 0.9329], ["O", 0.6063, 0.9357, 0.908], ["Ta", 0.168, 0.4457, 0.8784], ["O", 0.016, 0.7057, 0.911], ["O", 0.1584, 0.8333, 0.9616], ["Dy", 0.9894, 0.017, 0.7522], ["Ta", 0.0832, 0.8957, 0.8079], ["O", 0.6657, 0.3258, 0.9627], ["O", 0.5897, 0.467, 0.819], ["O", 0.1228, 0.2136, 0.775], ["O", 0.8082, 0.7958, 0.9107], ["O", 0.4999, 0.0061, 0.6616], ["O", 0.559, 0.568, 0.8689], ["O", 0.6599, 0.8233, 0.9622], ["O", 0.4219, 0.4419, 0.7218], ["O", 0.7983, 0.0693, 0.7756], ["O", 0.1637, 0.3143, 0.9631], ["O", 0.3257, 0.1809, 0.9635], ["O", 0.6647, 0.8338, 0.6634], ["O", 0.8287, 0.486, 0.8632], ["O", 0.5055, 0.8552, 0.7266], ["O", 0.1904, 0.0079, 0.841], ["O", 0.5044, 0.7291, 0.8322], ["O", 0.9875, 0.8642, 0.7143], ["O", 0.2783, 0.396, 0.8449], ["Dy", 0.9889, 0.2076, 0.8121], ["O", 0.7641, 0.007, 0.8379], ["O", 0.4952, 0.4973, 0.6626], ["Ta", 0.8293, 0.8207, 0.6908], ["O", 0.1531, 0.3227, 0.6598], ["O", 0.1585, 0.8207, 0.6605], ["O", 0.5116, 0.8989, 0.7952], ["Dy", 0.6966, 0.1506, 0.8589], ["Ta", 0.4901, 0.3428, 0.6946], ["O", 0.2531, 0.8513, 0.7148], ["O", 0.0136, 0.5142, 0.6613], ["O", 0.9959, 0.5996, 0.7154], ["Dy", 0.6423, 0.0223, 0.6978], ["O", 0.0065, 0.3241, 0.7152], ["O", 0.8489, 0.6757, 0.9624], ["O", 0.1278, 0.0064, 0.912], ["O", 0.0574, 0.49, 0.9038], ["O", 0.7642, 0.4381, 0.7727], ["Dy", 0.6225, 0.5375, 0.759], ["O", 0.4926, 0.1399, 0.92], ["Ta", 0.5038, 0.3158, 0.9373], ["O", 0.3463, 0.2753, 0.9096], ["O", 0.1408, 0.1638, 0.7134], ["O", 0.5197, 0.1487, 0.7761], ["O", 0.0012, 0.3442, 0.8518]]}, "structure_after_r2scan": {"lattice_angstrom": [[9.228, 5.328, 0.0], [-9.228, 5.328, 0.0], [0.0, 0.0, 43.916]], "sites_fractional": [["Si", 0.0024, 0.504, 0.6239], ["Si", 0.1648, 0.8321, 0.6234], ["Si", 0.9994, 0.0011, 0.6232], ["Si", 0.1647, 0.3338, 0.6227], ["Si", 0.3304, 0.669, 0.6242], ["Si", 0.3345, 0.1724, 0.623], ["Si", 0.4979, 0.5006, 0.6244], ["Si", 0.6634, 0.8341, 0.625], ["Si", 0.4979, 0.0018, 0.6255], ["Si", 0.6621, 0.3341, 0.6246], ["Si", 0.8318, 0.6695, 0.6238], ["Si", 0.8323, 0.1706, 0.6244], ["C", 0.1662, 0.6681, 0.6089], ["C", 0.3317, 0.002, 0.6103], ["C", 0.1653, 0.1674, 0.6091], ["C", 0.3321, 0.5018, 0.6103], ["C", 0.4988, 0.8347, 0.6105], ["C", 0.5, 0.3369, 0.6091], ["C", 0.6644, 0.6683, 0.6102], ["C", 0.8311, 0.0015, 0.6107], ["C", 0.6655, 0.1689, 0.6105], ["C", 0.8323, 0.5015, 0.6109], ["C", 0.9989, 0.8344, 0.6095], ["C", 0.9985, 0.3354, 0.6096], ["Si", 0.1667, 0.6668, 0.5664], ["Si", 0.3332, 0.0002, 0.5671], ["Si", 0.1663, 0.1664, 0.5664], ["Si", 0.3333, 0.5004, 0.5669], ["Si", 0.4999, 0.8335, 0.5672], ["Si", 0.5003, 0.3341, 0.5665], ["Si", 0.6659, 0.6668, 0.567], ["Si", 0.8325, 0.0001, 0.5671], ["Si", 0.6664, 0.167, 0.5672], ["Si", 0.833, 0.5001, 0.5672], ["Si", 0.9999, 0.8335, 0.5666], ["Si", 0.9994, 0.3336, 0.5667], ["C", 0.1667, 0.5, 0.5525], ["C", 0.3333, 0.8333, 0.5525], ["C", 0.1667, 1.0, 0.5525], ["C", 0.3333, 0.3333, 0.5525], ["C", 0.5, 0.6667, 0.5525], ["C", 0.5, 0.1667, 0.5525], ["C", 0.6667, 0.5, 0.5525], ["C", 0.8333, 0.8333, 0.5525], ["C", 0.6667, 1.0, 0.5525], ["C", 0.8333, 0.3333, 0.5525], ["C", 0.0, 0.6667, 0.5525], ["C", 0.0, 0.1667, 0.5525], ["Si", 0.1667, 0.5, 0.5093], ["Si", 0.3333, 0.8333, 0.5093], ["Si", 0.1667, 1.0, 0.5093], ["Si", 0.3333, 0.3333, 0.5093], ["Si", 0.5, 0.6667, 0.5093], ["Si", 0.5, 0.1667, 0.5093], ["Si", 0.6667, 0.5, 0.5093], ["Si", 0.8333, 0.8333, 0.5093], ["Si", 0.6667, 1.0, 0.5093], ["Si", 0.8333, 0.3333, 0.5093], ["Si", 0.0, 0.6667, 0.5093], ["Si", 0.0, 0.1667, 0.5093], ["C", 0.1667, 0.6667, 0.495], ["C", 0.3333, 0.0, 0.495], ["C", 0.1667, 0.1667, 0.495], ["C", 0.3333, 0.5, 0.495], ["C", 0.5, 0.8333, 0.495], ["C", 0.5, 0.3333, 0.495], ["C", 0.6667, 0.6667, 0.495], ["C", 0.8333, 0.0, 0.495], ["C", 0.6667, 0.1667, 0.495], ["C", 0.8333, 0.5, 0.495], ["C", 0.0, 0.8333, 0.495], ["C", 0.0, 0.3333, 0.495], ["Si", 0.1667, 0.6667, 0.452], ["Si", 0.3333, 0.0, 0.452], ["Si", 0.1667, 0.1667, 0.452], ["Si", 0.3333, 0.5, 0.452], ["Si", 0.5, 0.8333, 0.452], ["Si", 0.5, 0.3333, 0.452], ["Si", 0.6667, 0.6667, 0.452], ["Si", 0.8333, 0.0, 0.452], ["Si", 0.6667, 0.1667, 0.452], ["Si", 0.8333, 0.5, 0.452], ["Si", 0.0, 0.8333, 0.452], ["Si", 0.0, 0.3333, 0.452], ["C", 1.0, 0.5, 0.4378], ["C", 0.1667, 0.8333, 0.4378], ["C", 0.0, 0.0, 0.4378], ["C", 0.1667, 0.3333, 0.4378], ["C", 0.3333, 0.6667, 0.4378], ["C", 0.3333, 0.1667, 0.4378], ["C", 0.5, 0.5, 0.4378], ["C", 0.6667, 0.8333, 0.4378], ["C", 0.5, 1.0, 0.4378], ["C", 0.6667, 0.3333, 0.4378], ["C", 0.8333, 0.6667, 0.4378], ["C", 0.8333, 0.1667, 0.4378], ["Si", 1.0, 0.5, 0.3947], ["Si", 0.1667, 0.8333, 0.3947], ["Si", 0.0, 0.0, 0.3947], ["Si", 0.1667, 0.3333, 0.3947], ["Si", 0.3333, 0.6667, 0.3947], ["Si", 0.3333, 0.1667, 0.3947], ["Si", 0.5, 0.5, 0.3947], ["Si", 0.6667, 0.8333, 0.3947], ["Si", 0.5, 1.0, 0.3947], ["Si", 0.6667, 0.3333, 0.3947], ["Si", 0.8333, 0.6667, 0.3947], ["Si", 0.8333, 0.1667, 0.3947], ["C", 0.1667, 0.6667, 0.3803], ["C", 0.3333, 0.0, 0.3803], ["C", 0.1667, 0.1667, 0.3803], ["C", 0.3333, 0.5, 0.3803], ["C", 0.5, 0.8333, 0.3803], ["C", 0.5, 0.3333, 0.3803], ["C", 0.6667, 0.6667, 0.3803], ["C", 0.8333, 0.0, 0.3803], ["C", 0.6667, 0.1667, 0.3803], ["C", 0.8333, 0.5, 0.3803], ["C", 0.0, 0.8333, 0.3803], ["C", 0.0, 0.3333, 0.3803], ["H", 0.1667, 0.6667, 0.356], ["H", 0.3333, 0.0, 0.356], ["H", 0.1667, 0.1667, 0.356], ["H", 0.3333, 0.5, 0.356], ["H", 0.5, 0.8333, 0.356], ["H", 0.5, 0.3333, 0.356], ["H", 0.6667, 0.6667, 0.356], ["H", 0.8333, 0.0, 0.356], ["H", 0.6667, 0.1667, 0.356], ["H", 0.8333, 0.5, 0.356], ["H", 0.0, 0.8333, 0.356], ["H", 0.0, 0.3333, 0.356], ["Si", 0.0049, 0.5012, 0.9992], ["Si", 0.1664, 0.8312, 0.9987], ["Si", 0.0011, 0.9995, 0.0002], ["Si", 0.1663, 0.3298, 0.0002], ["Si", 0.3395, 0.6664, 0.9997], ["Si", 0.3319, 0.1651, 0.0014], ["Si", 0.5028, 0.4966, 0.9987], ["Si", 0.6659, 0.8294, 0.999], ["Si", 0.4988, 0.9955, 0.0021], ["Si", 0.6696, 0.3306, 0.0015], ["Si", 0.8358, 0.6658, 0.9999], ["Si", 0.829, 0.1608, 0.9995], ["C", 0.1704, 0.6667, 0.0138], ["C", 0.3317, 0.9981, 0.0141], ["C", 0.1661, 0.1646, 0.015], ["C", 0.3353, 0.4965, 0.0133], ["C", 0.5021, 0.8313, 0.0153], ["C", 0.5016, 0.3311, 0.0142], ["C", 0.6673, 0.6631, 0.0136], ["C", 0.8339, 0.9975, 0.0136], ["C", 0.6665, 0.1643, 0.0152], ["C", 0.8361, 0.499, 0.0138], ["C", 0.001, 0.833, 0.014], ["C", 0.9988, 0.3305, 0.013], ["Si", 0.1675, 0.6669, 0.0568], ["Si", 0.3324, 0.9992, 0.0573], ["Si", 0.1662, 0.166, 0.0577], ["Si", 0.334, 0.4994, 0.0568], ["Si", 0.5003, 0.8326, 0.0575], ["Si", 0.5003, 0.3332, 0.0574], ["Si", 0.6664, 0.6658, 0.0568], ["Si", 0.8333, 0.9994, 0.0569], ["Si", 0.6668, 0.1663, 0.0577], ["Si", 0.834, 0.5, 0.0571], ["Si", 0.0001, 0.8333, 0.0571], ["Si", 0.9996, 0.3327, 0.0567], ["C", 0.1667, 0.5, 0.0715], ["C", 0.3333, 0.8333, 0.0715], ["C", 0.1667, 1.0, 0.0715], ["C", 0.3333, 0.3333, 0.0715], ["C", 0.5, 0.6667, 0.0715], ["C", 0.5, 0.1667, 0.0715], ["C", 0.6667, 0.5, 0.0715], ["C", 0.8333, 0.8333, 0.0715], ["C", 0.6667, 1.0, 0.0715], ["C", 0.8333, 0.3333, 0.0715], ["C", 0.0, 0.6667, 0.0715], ["C", 0.0, 0.1667, 0.0715], ["Si", 0.1667, 0.5, 0.1147], ["Si", 0.3333, 0.8333, 0.1147], ["Si", 0.1667, 1.0, 0.1147], ["Si", 0.3333, 0.3333, 0.1147], ["Si", 0.5, 0.6667, 0.1147], ["Si", 0.5, 0.1667, 0.1147], ["Si", 0.6667, 0.5, 0.1147], ["Si", 0.8333, 0.8333, 0.1147], ["Si", 0.6667, 1.0, 0.1147], ["Si", 0.8333, 0.3333, 0.1147], ["Si", 0.0, 0.6667, 0.1147], ["Si", 0.0, 0.1667, 0.1147], ["C", 0.1667, 0.6667, 0.129], ["C", 0.3333, 0.0, 0.129], ["C", 0.1667, 0.1667, 0.129], ["C", 0.3333, 0.5, 0.129], ["C", 0.5, 0.8333, 0.129], ["C", 0.5, 0.3333, 0.129], ["C", 0.6667, 0.6667, 0.129], ["C", 0.8333, 0.0, 0.129], ["C", 0.6667, 0.1667, 0.129], ["C", 0.8333, 0.5, 0.129], ["C", 0.0, 0.8333, 0.129], ["C", 0.0, 0.3333, 0.129], ["Si", 0.1667, 0.6667, 0.172], ["Si", 0.3333, 0.0, 0.172], ["Si", 0.1667, 0.1667, 0.172], ["Si", 0.3333, 0.5, 0.172], ["Si", 0.5, 0.8333, 0.172], ["Si", 0.5, 0.3333, 0.172], ["Si", 0.6667, 0.6667, 0.172], ["Si", 0.8333, 0.0, 0.172], ["Si", 0.6667, 0.1667, 0.172], ["Si", 0.8333, 0.5, 0.172], ["Si", 0.0, 0.8333, 0.172], ["Si", 0.0, 0.3333, 0.172], ["C", 1.0, 0.5, 0.1862], ["C", 0.1667, 0.8333, 0.1862], ["C", 0.0, 0.0, 0.1862], ["C", 0.1667, 0.3333, 0.1862], ["C", 0.3333, 0.6667, 0.1862], ["C", 0.3333, 0.1667, 0.1862], ["C", 0.5, 0.5, 0.1862], ["C", 0.6667, 0.8333, 0.1862], ["C", 0.5, 1.0, 0.1862], ["C", 0.6667, 0.3333, 0.1862], ["C", 0.8333, 0.6667, 0.1862], ["C", 0.8333, 0.1667, 0.1862], ["Si", 1.0, 0.5, 0.2293], ["Si", 0.1667, 0.8333, 0.2293], ["Si", 0.0, 0.0, 0.2293], ["Si", 0.1667, 0.3333, 0.2293], ["Si", 0.3333, 0.6667, 0.2293], ["Si", 0.3333, 0.1667, 0.2293], ["Si", 0.5, 0.5, 0.2293], ["Si", 0.6667, 0.8333, 0.2293], ["Si", 0.5, 1.0, 0.2293], ["Si", 0.6667, 0.3333, 0.2293], ["Si", 0.8333, 0.6667, 0.2293], ["Si", 0.8333, 0.1667, 0.2293], ["C", 0.1667, 0.6667, 0.2437], ["C", 0.3333, 0.0, 0.2437], ["C", 0.1667, 0.1667, 0.2437], ["C", 0.3333, 0.5, 0.2437], ["C", 0.5, 0.8333, 0.2437], ["C", 0.5, 0.3333, 0.2437], ["C", 0.6667, 0.6667, 0.2437], ["C", 0.8333, 0.0, 0.2437], ["C", 0.6667, 0.1667, 0.2437], ["C", 0.8333, 0.5, 0.2437], ["C", 0.0, 0.8333, 0.2437], ["C", 0.0, 0.3333, 0.2437], ["H", 0.1667, 0.6667, 0.2681], ["H", 0.3333, 0.0, 0.2681], ["H", 0.1667, 0.1667, 0.2681], ["H", 0.3333, 0.5, 0.2681], ["H", 0.5, 0.8333, 0.2681], ["H", 0.5, 0.3333, 0.2681], ["H", 0.6667, 0.6667, 0.2681], ["H", 0.8333, 0.0, 0.2681], ["H", 0.6667, 0.1667, 0.2681], ["H", 0.8333, 0.5, 0.2681], ["H", 0.0, 0.8333, 0.2681], ["H", 0.0, 0.3333, 0.2681], ["Dy", 0.9929, 0.511, 0.8195], ["O", 0.9982, 0.0011, 0.6611], ["O", 0.946, 0.6871, 0.8162], ["Ta", 0.4662, 0.5331, 0.8248], ["O", 0.6617, 0.7094, 0.7937], ["O", 0.797, 0.2609, 0.8092], ["Ta", 0.6979, 0.2409, 0.7709], ["Ta", 0.0149, 0.1927, 0.689], ["O", 0.335, 0.5823, 0.9011], ["Dy", 0.4638, 0.6531, 0.6979], ["O", 0.6485, 0.44, 0.908], ["O", 0.7236, 0.2059, 0.7294], ["O", 0.5118, 0.4801, 0.9605], ["O", 0.7702, 0.2328, 0.9074], ["O", 0.2506, 0.587, 0.7174], ["O", 0.0726, 0.419, 0.7867], ["O", 0.6888, 0.7104, 0.7196], ["O", 0.4021, 0.4965, 0.7836], ["O", 0.8487, 0.0073, 0.7076], ["O", 0.4209, 0.1717, 0.7141], ["Ta", 0.9706, 0.8203, 0.9319], ["O", 0.6685, 0.4457, 0.7138], ["O", 0.6508, 0.3354, 0.6621], ["O", 0.3517, 0.6664, 0.963], ["O", 0.2294, 0.7911, 0.8035], ["Dy", 0.3602, 0.907, 0.7597], ["Ta", 0.1635, 0.6719, 0.6934], ["Ta", 0.6884, 0.894, 0.8034], ["O", 0.9342, 0.9421, 0.8031], ["Dy", 0.8629, 0.4593, 0.9236], ["O", 0.1454, 0.933, 0.7686], ["Ta", 0.6419, 0.0755, 0.9337], ["O", 0.4994, 0.9919, 0.9653], ["O", 0.8402, 0.1787, 0.6626], ["Dy", 0.8367, 0.3961, 0.6973], ["O", 0.3889, 0.9138, 0.8645], ["Dy", 0.2057, 0.4019, 0.7512], ["O", 0.1061, 0.2531, 0.9016], ["Dy", 0.2046, 0.6714, 0.9316], ["O", 0.0146, 0.511, 0.9619], ["O", 0.5437, 0.2319, 0.8607], ["Dy", 0.3249, 0.0714, 0.8787], ["O", 0.8306, 0.6854, 0.6612], ["Dy", 0.5751, 0.7049, 0.921], ["O", 0.3222, 0.6709, 0.6616], ["Ta", 0.355, 0.787, 0.8335], ["Ta", 0.6449, 0.4345, 0.8598], ["O", 0.0167, 0.007, 0.9617], ["O", 0.8034, 0.1449, 0.9625], ["O", 0.2006, 0.6059, 0.8481], ["O", 0.3427, 0.1918, 0.6601], ["Dy", 0.2144, 0.0091, 0.6928], ["Ta", 0.1647, 0.1788, 0.9333], ["O", 0.6006, 0.9217, 0.9094], ["Ta", 0.1732, 0.4372, 0.8785], ["O", 0.0129, 0.6954, 0.9108], ["O", 0.1573, 0.8272, 0.9614], ["Dy", 0.9841, 0.0033, 0.752], ["Ta", 0.072, 0.8796, 0.8086], ["O", 0.6687, 0.3266, 0.963], ["O", 0.5793, 0.4371, 0.8189], ["O", 0.1202, 0.1992, 0.7738], ["O", 0.8128, 0.7958, 0.9115], ["O", 0.4994, 0.0034, 0.662], ["O", 0.5792, 0.5689, 0.8667], ["O", 0.6615, 0.8209, 0.9626], ["O", 0.424, 0.4428, 0.7209], ["O", 0.7905, 0.0379, 0.7742], ["O", 0.163, 0.3098, 0.9628], ["O", 0.3289, 0.1805, 0.9634], ["O", 0.6641, 0.8315, 0.6636], ["O", 0.8275, 0.4531, 0.8601], ["O", 0.5045, 0.8487, 0.7274], ["O", 0.1835, 0.998, 0.8406], ["O", 0.4935, 0.7197, 0.837], ["O", 0.9898, 0.861, 0.7134], ["O", 0.2928, 0.4058, 0.8448], ["Dy", 0.9863, 0.2005, 0.8093], ["O", 0.7661, 0.0118, 0.838], ["O", 0.4949, 0.4971, 0.6621], ["Ta", 0.8299, 0.8188, 0.6904], ["O", 0.152, 0.3202, 0.6599], ["O", 0.1591, 0.8199, 0.6607], ["O", 0.5045, 0.8881, 0.7984], ["Dy", 0.7493, 0.1927, 0.8586], ["Ta", 0.4944, 0.3435, 0.6929], ["O", 0.256, 0.8498, 0.7148], ["O", 0.0141, 0.5139, 0.6613], ["O", 0.9971, 0.596, 0.7156], ["Dy", 0.6399, 0.0172, 0.6983], ["O", 0.005, 0.3205, 0.715], ["O", 0.8499, 0.6719, 0.9625], ["O", 0.1321, 0.0007, 0.9123], ["O", 0.0589, 0.4824, 0.9031], ["O", 0.7377, 0.4274, 0.7701], ["Dy", 0.6119, 0.5343, 0.7573], ["O", 0.4975, 0.1385, 0.9203], ["Ta", 0.5088, 0.3147, 0.9367], ["O", 0.3494, 0.2721, 0.9096], ["O", 0.1396, 0.1598, 0.7135], ["O", 0.5046, 0.1281, 0.7761], ["O", 0.9964, 0.3244, 0.8515]]}, "definitions": "The barrier for holes is the channel's valence edge less the insulator's, and that for electrons is the insulator's conduction edge less the channel's. By our own rule, the glass's valence edge passes over one filled level for every 20 anions, which in oxides usually puts it 0.2 to 0.7 eV under the highest, and with nitrogen can put it further. Its conduction edge passes over up to as many empty levels that are spread over fewer than ten atoms.", "run_times": ["r²SCAN and HSE06 on the channel's crystal in our DFT code (8 atoms): 8 s on 16 vCPUs (Intel Xeon).", "melt, quench and vibrations of the glass with PET-MAD, 6 runs (96 atoms): 1,437 to 1,904 s each on 4 vCPUs (AMD EPYC).", "r²SCAN relaxation of the glass in our DFT code, 6 runs (96 atoms): 170 to 428 s each on 16 vCPUs (AMD EPYC, Intel Xeon).", "levels of the glass in our DFT code, once with HSE06 and twice with dielectric-dependent PBE0, 6 runs (96 atoms): 178 to 987 s each on 16 vCPUs (AMD EPYC, Intel Xeon).", "melt and quench of the insulator on the channel with PET-MAD, 10 runs (270 atoms): 681 to 1,952 s each on 16 vCPUs (AMD EPYC, Intel Xeon).", "r²SCAN relaxation of the stack in our DFT code, 10 runs (366 atoms): 243 to 495 s each on 16 vCPUs (AMD EPYC, Intel Xeon)."]}